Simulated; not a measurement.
{"formula": "PbInNpCl6", "space_group": "P-31c", "property": "relaxed structure and formation energy", "method": {"name": "r²SCAN+U (U = 1 eV on Np)", "program": "dft", "known_error": "On 18 oxides and halides of Np and Pu in our tests, each left out of the fit of its elements' energies, it missed measured formation enthalpies by 0.04 eV per atom on average, but, partly against estimated enthalpies, it put some halides 0.05 to 0.27 too low."}, "notes": ["A learned potential took the relaxation's first steps, and DFT finished it. No distortion of lower symmetry was looked for, except any that an order of spins or orbitals brings, so the crystal may be unstable against one.", "The values with spin–orbit coupling rest on a further run, with no atom moved and the spins started along c. All the others leave it out. Without spin–orbit coupling, the formation energy of a compound of Pb or Bi is probably too low.", "The hull is built from a list of measured and predicted phases of these elements, in the same method. Most of those were relaxed by a learned potential and then loosely by DFT, which in a few left the potential's cell as it was.", "The energies of the metals with a U, and of O₂, F₂ and Cl₂, each have a shift that is fitted to measured formation enthalpies.", "In our tests on halides, partly against estimated enthalpies, the method favoured trivalent Np too much, by up to 0.25 eV per atom, which bears on the energy above the hull.", "The formation energy is relative to fcc Pb, tetragonal In, Np's fitted energy and Cl₂'s fitted energy.", "Our list of phases has no other structure of this formula, so none was compared.", "The moments on neptunium are the spins alone, without the orbital moment, which opposes the spin and is usually as large or larger. The real moments on neptunium, and their order, may be quite different, or they may vanish.", "Neptunium has no stable isotope, so this crystal is radioactive.", "The formation energy isn't corrected for spin–orbit coupling.", "In our tests on NpO₂ and PuO₂, the gap in r²SCAN+U was 0.9 to 1.4 eV too narrow (against the measured gaps in McCleskey et al., J. Appl. Phys. 113, 013515, 2013).", "With spin–orbit coupling a gap in r²SCAN+U is usually too narrow, so it needn't be nearer the real one than the gap without.", "r²SCAN+U can choose the wrong magnetic order, or give one to a crystal that really has none."], "caution": "Some of these results are doubtful; see the notes after them.", "structure": {"cell": {"a": 7.4, "c": 13.184}, "sites": [["Pb", "2c", "1/3", "2/3", 0.25], ["In", "2b", 0, 0, 0], ["Np", "2d", "2/3", "1/3", 0.25], ["Cl", "12i", 0.0144, 0.3727, 0.6308]], "relaxed_in": "r²SCAN+U (U = 1 eV on Np)", "before_relaxation": {"source": "a calculated one from the Alexandria database", "space_group": "P-31c", "cell": {"a": 7.455, "c": 13.306}, "sites": [["Pb", "2c", "1/3", "2/3", 0.25], ["In", "2b", 0, 0, 0], ["Np", "2d", "2/3", "1/3", 0.25], ["Cl", "12i", 0.0179, 0.3716, 0.635]]}}, "values": {"formation_energy_eV_per_atom": -1.708, "energy_above_hull_meV_per_atom": 62, "band_gap_eV": 2.7, "gap_is_direct": true, "least_direct_gap_eV": 2.7, "density_g_per_cm3": 4.1, "volume_Å3_per_atom": 34.73, "magnetic_order": "ferromagnetic", "kind_of_order_is_decided_in_this_method": false, "net_moment_μB_per_formula_unit": 4.0, "band_gap_with_spin_orbit_eV": 2.11, "dimensions_of_bonding": 3, "is_polar": false, "nearest_neighbours_Å": {"Np–Cl": 2.76, "Pb–Cl": 2.9, "In–Cl": 3.21}, "neighbours": {"Pb": "6 Cl at 2.90 Å [PbCl₆ octahedron, angles 80 to 94°]", "In": "6 Cl at 3.21 Å [InCl₆ octahedron, angles 86 to 94°]", "Np": "6 Cl at 2.76 Å [NpCl₆ octahedron, angles 85 to 94°]", "Cl": "1 Np at 2.76 Å, 1 Pb at 2.90 Å and 1 In at 3.21 Å"}, "lowest_mixture_of_other_formulas": [{"formula": "NpCl3", "space_group": "P6_3/m", "share_of_atoms": 0.444, "formation_energy_eV_per_atom": -2.461, "structure_is_from": "the Materials Project"}, {"formula": "Pb2InCl5", "space_group": "P2_1/c", "share_of_atoms": 0.444, "formation_energy_eV_per_atom": -1.282, "structure_is_by_analogy": true}, {"formula": "InCl", "space_group": "P2_13", "share_of_atoms": 0.111, "formation_energy_eV_per_atom": -0.968, "structure_is_from": "the Materials Project"}], "energy_above_that_mixture_meV_per_atom": 62}, "notes_on_the_results": {"notes": ["Through its 6 Cl, Pb shares edges with 3 Np, and corners with 6 In. Through its 6 Cl, In shares corners with 6 Pb and 6 Np. Through its 6 Cl, Np shares edges with 3 Pb, and corners with 6 In.", "The magnetic order is undecided, since the lowest states are too close to rank with confidence. The spins lie 7.4 Å or more apart and hardly couple, so they would be paramagnetic at all but the lowest temperatures.", "The gap depends on the order: in r²SCAN+U and on the same k-points, another state, with opposed spins and no net moment, has a gap that is 0.07 eV wider.", "Occupations of the f shells' natural orbitals, out of 1 for each spin, with U = 1 eV on Np: Np, majority 1.00 × 4, 0.04 × 2, 0.01 and minority 0.03 × 3, 0.01 × 3, 0.00. These 5f orbitals are found without spin–orbit coupling, which would mix them, so the real states are combinations of them.", "The electrons with a U may settle in several states, and this is the lowest that a search found in this cell.", "The band gap is direct, at Γ. Both edges of the gap belong to the majority spin."]}, "run_times": {"relaxation_and_ground_state": ["The learned potential PET-OMat, first guess at the structure, which DFT may not use (18 atoms): 9 s on 4 vCPUs (Intel Xeon).", "r²SCAN+U single point, 7 runs (18 atoms, spin-polarised): from 26 s to 54 s (both of those: 12 k-points, light settings) on 4 vCPUs, summing to 4.2 min.", "r²SCAN+U single point, 4 runs (36 atoms, spin-polarised, light settings): from 20 s (9 k-points) to 76 s (16 k-points) on 16 vCPUs (Intel Xeon), summing to 2.9 min.", "r²SCAN+U search for the lowest filling of the orbitals, 2 runs (18 atoms, 2×2×2 k-mesh, spin-polarised, light settings): 52 to 62 s each on 4 vCPUs (Intel Xeon).", "r²SCAN+U relaxation, 3 runs (18 atoms, spin-polarised): from 58 s (75 k-points, 2 steps) to 85 s (18 k-points, 9 steps) on 16 vCPUs (Intel Xeon), summing to 3.4 min.", "r²SCAN+U single point with band energies, 3 runs (18 atoms, spin-polarised): from 27 s (12 k-points, bands at 9 k-points) to 47 s (75 k-points, bands at 3 k-points) on 16 vCPUs (Intel Xeon), summing to 1.9 min.", "r²SCAN+U+SOC single point with band energies, 2 runs (18 atoms, 12 k-points): 2.1 min (bands at 9 k-points) and 14 min (with a search for the band edges over many further k-points) on 16 vCPUs (Intel Xeon).", "Together these used 6.9 vCPU-hours."]}}